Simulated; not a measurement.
{"formula": "Hf2PdPt", "space_group": "Amm2", "property": "plasma frequency and Fermi velocity", "method": {"name": "r²SCAN", "program": "The DFT code and BoltzTraP2 26.3.1", "known_error": "In our tests on 28 metals, its plasma frequencies missed the measured ones by 13% in the median and were mostly too high, most of all in the magnets Fe and FeSn, at 1.7 and 2.6 times the measured."}, "notes": ["BoltzTraP2 interpolated the bands from 1120 irreducible k-points. The sums over the Fermi surface are at 300 K, without spin–orbit coupling. The plasma frequency is Drude's, unscreened. All electrons are taken to have one mean free path λ, which isn't calculated. Correlations that make electrons heavier are left out."], "values": {"plasma_frequency_eV": 3.81, "rms_fermi_velocity_1e5_m_per_s": 4.73, "resistivity_times_mean_free_path_1e-16_ohm_m2": 17.0, "lowest_plasma_frequency_eV": 3.47, "highest_plasma_frequency_eV": 4.35, "resistivity_times_mean_free_path_along_best_axis_1e-16_ohm_m2": 13.7, "resistivity_times_mean_free_path_along_worst_axis_1e-16_ohm_m2": 20.5}, "structure": {"cell": {"a": 4.305, "b": 3.348, "c": 10.304}, "sites": [["Hf", "2a", 0, 0, 0], ["Hf", "2b", 0.5, 0, 0.2832], ["Pd", "2a", 0, 0, 0.7326], ["Pt", "2b", 0.5, 0, 0.5505]], "relaxed_in": "r²SCAN", "starting_structure": "a calculated one from the Open Quantum Materials Database"}, "ground_state": {"method": "r²SCAN", "program": "dft", "energy_above_hull_meV_per_atom": 0, "magnetic_order": "none"}, "notes_on_the_results": {"notes": ["The plasma frequency is 4.35 eV along b, 3.55 along a and 3.47 along c, with a root mean square of 3.81. On their own k-mesh, these sums have 0.46 states per eV and atom at the Fermi level.", "The resistivity times λ is 13.7 × 10⁻¹⁶ Ω m² along b, 18.4 along c and 20.5 along a, with a harmonic mean of 17.0."]}, "run_times": {"this_property": ["r²SCAN single point with band energies, 4 runs (4 atoms, 576 k-points): from 24 s (bands at 192 k-points) to 38 s (bands at 478 k-points) on 4 vCPUs (AMD EPYC), summing to 2.0 min.", "r²SCAN single point with band energies (4 atoms, 576 k-points, bands at 1,120 k-points): 21 s on 16 vCPUs (AMD EPYC).", "BoltzTraP2, band interpolation and Boltzmann transport, 3 runs (4 atoms, 4 bands): from 5 s (192 irreducible k-points) to 9 s (1,120 irreducible k-points) on 4 vCPUs, summing to 20 s.", "Together these used 15 vCPU-minutes."]}}